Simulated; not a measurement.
{"formula": "Ti3Pt", "space_group": "Pm-3n", "property": "a calculation that gave no result", "of": {"calculation": "the phonons' Boltzmann equation", "settings": {"functional": "r2SCAN", "temperature": 300, "grain": 100}}, "method": {"name": "the phonons' Boltzmann equation, for the crystal as relaxed in r²SCAN", "program": "dft"}, "caution": "The crystal's structure or ground state is in some doubt; see the notes after the results.", "structure": {"cell": {"a": 5.034}, "sites": [["Ti", "6c", 0.25, 0, 0.5], ["Pt", "2a", 0, 0, 0]], "relaxed_in": "r²SCAN", "starting_structure": "a measured one from the Crystallography Open Database"}, "ground_state": {"method": "r²SCAN", "program": "dft", "energy_above_hull_meV_per_atom": 0, "magnetic_order": "ferrimagnetic", "kind_of_order_is_decided_in_this_method": false}, "notes_on_the_results": {"notes": ["The conductivity isn't settled, since in 1 of the first 2 pairs of displaced supercells the electrons settled with other magnetic moments than the crystal's at rest. The supercells have other k-points and another smearing than the ground state, which can change a metal's moments too.", "The remaining notes are on the crystal's structure and ground state.", "The magnetic order is undecided, since the lowest states are too close to rank with confidence. DFT often gives a metal weak moments that the real one lacks, so this one's may not be real."]}, "run_times": {"this_calculation": ["Drawing of randomly displaced supercells: 1 s on 4 vCPUs (AMD EPYC).", "r²SCAN single point, 3 runs (spin-polarised): from 59 s (24 atoms, 48 k-points) to 3.5 min (40 atoms, 36 k-points) on 16 vCPUs, summing to 6.9 min.", "r²SCAN single point (40 atoms, 36 k-points, spin-polarised): 10 min on 32 vCPUs (AMD EPYC).", "r²SCAN single point, with its SCF unconverged (40 atoms, 36 k-points, spin-polarised): 14 min on 16 vCPUs (AMD EPYC).", "Together these used 11 vCPU-hours."]}}